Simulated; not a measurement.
{"formula": "Ti3MoMn4", "space_group": "P4/mmm", "property": "altermagnetism and spin splitting", "method": {"name": "r²SCAN", "program": "dft", "known_error": "Its classing of a given order agreed with a second analysis for all 137 antiferromagnets in our tests, so it is as sure as the calculated order and structure."}, "notes": ["The remaining notes are on the crystal's structure and ground state.", "r²SCAN can give a metal moments that are too large, or that the real one lacks, and can choose the wrong order."], "values": {"is_altermagnet": false, "largest_spin_moment_within_a_sphere_μB": 1.8}, "structure": {"cell": {"a": 2.978, "c": 11.999}, "sites": [["Ti", "1a", 0, 0, 0], ["Ti", "2g", 0, 0, 0.2531], ["Mo", "1b", 0, 0, 0.5], ["Mn", "2h", 0.5, 0.5, 0.1255], ["Mn", "2h", 0.5, 0.5, 0.3794]], "relaxed_in": "r²SCAN", "starting_structure": "a calculated one from the Alexandria database"}, "ground_state": {"method": "r²SCAN", "program": "dft", "energy_above_hull_meV_per_atom": 71, "magnetic_order": "antiferromagnetic"}, "notes_on_the_results": {"notes": ["In the calculated order, spins are parallel out to 8.94 Å, and opposed in all of the Mn1–Mn1 pairs at 8.99 Å and in none at 9.42 Å. That leaves out the Mn atoms with smaller moments. An element's sites are numbered as they come in the structure. The real crystal's pattern can be another.", "It isn't an altermagnet, since a translation takes one spin's atoms to the other's, which makes the two spins' bands the same at every k-point. None of the orders that were searched is one."]}}